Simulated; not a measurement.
{"formula": "GaTaO4", "space_group": "I4_1md", "property": "piezoelectric response", "method": {"name": "r²SCAN, from the Berry phases and stresses of strained cells, the Born charges and the vibrations at Γ, at 0 K", "program": "dft", "known_error": "In our tests of r²SCAN on three crystals like wurtzite, d₃₃ was 2 to 20% from the measured one, and a soft crystal's coefficients, or those whose electrons' and atoms' parts largely cancel, can be much further off."}, "notes": ["The coefficients are the independent ones of one domain, in Voigt's notation, with x along a and y in the plane of a and b. e is for a held strain, and d for a free crystal. Both change sign in the inverted crystal.", "The values leave out spin–orbit coupling.", "The remaining notes are on the crystal's structure and ground state.", "The gap in r²SCAN is typically 20 to 30% too narrow, by our tests."], "caution": "Some of these results are doubtful; see the notes after them.", "structure": {"cell": {"a": 6.56, "c": 6.051}, "sites": [["Ga", "4a", 0, 0, 0], ["Ta", "4a", 0, 0, 0.49], ["O", "8b", 0, 0.1956, 0.7513], ["O", "8b", 0, 0.2006, 0.2571]], "relaxed_in": "r²SCAN", "starting_structure": "a calculated one from the Alexandria database"}, "values": {"largest_longitudinal_e_C_per_m2": 0.91, "largest_longitudinal_d_pC_per_N": 2.3, "largest_shear_d_pC_per_N": 3.7, "size_of_hydrostatic_d_pC_per_N": 1.7, "largest_longitudinal_g_mV_m_per_N": 10.7, "largest_thickness_coupling_k2_percent": 0.9, "largest_shear_thickness_coupling_k2_percent": 0.4, "largest_clamped_film_e31f_C_per_m2": 0.22, "largest_harvesting_figure_GPa": 0.15, "e_C_per_m2": {"e15": -0.41, "e31": -0.24, "e33": -0.91}, "d_pC_per_N": {"d15": -3.7, "d31": 0.3, "d33": -2.3}, "elastic_constants_GPa": {"C11": 456, "C12": 51.1, "C13": 166, "C33": 441, "C44": 109, "C66": 54.1}}, "ground_state": {"method": "r²SCAN", "program": "dft", "energy_above_hull_meV_per_atom": 40, "magnetic_order": "none"}, "notes_on_the_results": {"notes": ["The longitudinal e is largest in size along c, at −0.91 C/m². Of that, −0.12 comes from the electrons with the atoms held, and −0.79 from the atoms' shifts, to which the vibration at 293 cm⁻¹ (57% Ga and 42% O, by kinetic energy) gives −0.53.", "A plate's most nearly longitudinal thickness vibration has a coupling k² of up to 0.9%, with the plate's normal along c. Along it, the static permittivity with the cell held is 23.8, and the stiffness against stretching is 441 GPa. A shear thickness vibration's k² is up to 0.4%, with the normal along any direction normal to c. Its motion is along (x, y, z) = (0.00, 0.00, 1.00) if the normal lies along x, with an e of 0.41 C/m² in size and a stiffness at zero field of 109 GPa. The static permittivity along that normal is 42.0.", "In a film that its substrate holds in the plane, the transverse coefficient e₃₁,f, which is the charge on its faces for a stretch in the plane, is up to 0.22 C/m² in size, with the film's normal along (x, y, z) = (0.56, 0.56, 0.62). With that normal, e₃₁,f is +0.22 C/m² for a stretch along (x, y, z) = (−0.44, −0.44, 0.79), against +0.10 for one across that. Of the +0.22, −0.03 comes from the electrons with the atoms held, and +0.25 from the atoms' shifts, to which the vibration at 184 cm⁻¹ (50% Ta, 26% Ga and 25% O, by kinetic energy) gives +0.53. The harvesting figure e₃₁,f²/ε is up to 0.15 GPa, with the normal along (x, y, z) = (0.53, 0.53, 0.66), where e₃₁,f is 0.21 C/m² in size and the film's relative permittivity is 34.2.", "In size, the largest longitudinal d is 2.3 pC/N, along c. The largest voltage coefficient g of a plate with electrodes on its faces, which is d over the free crystal's permittivity, both along its normal, is 10.7 mV m/N, along c. The largest shear coefficient of any cut is 3.7 pC/N in size, with the field along any direction normal to c, and the shear in a plane that contains the field. The hydrostatic coefficient, which is the polarisation that an equal pressure on all sides gives, is 1.7 pC/N in size. For a field along the polar axis, in whichever sense gives the larger result, the least of the three principal strain coefficients is −0.3 pC/N. That is no further from zero than its error of 0.8 pC/N, so its sign isn't settled.", "The remaining notes are on the crystal's structure and ground state.", "The crystal lies 40 meV per atom above another structure of this formula, one built by analogy with a form of InTaO₄, in space group P2/c."]}, "run_times": {"this_property": ["r²SCAN DFPT Γ-point phonons, permittivity and Born charges with their ground state (12 atoms, 5×5×5 k-mesh, further k-points of its own for the field's response): 55 s on 16 vCPUs (Intel Xeon).", "r²SCAN single point with Berry-phase polarisation, 5 runs (12 atoms, 5×5×5 k-mesh): 11 to 20 s each on 4 vCPUs (Intel Xeon), summing to 82 s.", "Together these used 20 vCPU-minutes."]}}